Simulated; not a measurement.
{"formula": "Y", "space_group": "P6_3/mmc", "property": "the elastic constants, and the bulk, shear and Young's moduli, in a hybrid", "method": {"name": "small strains in a hybrid, starting from the crystal as relaxed in HSEsol", "program": "dft", "run_in": "HSEsol", "in_general": "The crystal is strained slightly along each independent direction, in the hybrid that relaxed it and its own magnetic order. Each cell's atoms are relaxed on a coarse k-mesh, and r²SCAN's change of stress on a fine one corrects for that, except in a magnetic or correlated insulator, or where a strain nearly closes r²SCAN's gap. The moduli are Hill's means at 0 K. The DFT code relaxes the crystal and each strained cell's atoms, and gives the stresses. Our own scripts combine them and fit the constants."}, "caution": "Some of these results are doubtful; see the notes after them.", "values": {"bulk_modulus_in_GPa": 43, "shear_modulus_in_GPa": 31, "Young's_modulus_in_GPa": 75}, "structure": {"cell": {"a": 3.612, "c": 5.814}, "sites": [["Y", "2c", "1/3", "2/3", 0.25]], "relaxed_in": "HSEsol", "starting_structure": "a measured one from the Crystallography Open Database"}, "notes_on_the_results": {"notes": ["The DFT code strained the relaxed crystal in HSEsol. Its largest moment is 0.40 μB. Its stresses are corrected for a coarse k-mesh by runs of r²SCAN. r²SCAN has next to no gap there, so that correction is rough. HSE06 is poor for d metals. In a magnetic alloy or element, HSEsol has several states of the d orbitals, and one of lower symmetry may lie below this one. In our tests in HSE06 one did in four of eight such metals, by 0.04 to 0.21 eV per atom.", "Elastic constants in GPa (atoms relaxed under strains of about 2%, x along a and y in the plane of a and b): C₁₁ = 87.7, C₁₂ = 30.8, C₁₃ = 17.3, C₃₃ = 85.3, C₄₄ = 30.6.", "A polycrystal, by Hill's mean: bulk modulus 43.4 GPa, shear modulus 30.8 GPa, Young's modulus 74.8 GPa, Poisson's ratio 0.21.", "With 1,176 k-points on the coarse mesh in place of 847, the bulk and shear moduli are 43.4 and 30.8 GPa, and single strains' stiffnesses move by up to 1%.", "Held at the hybrid's lattice and not its own, and with its atoms relaxed, r²SCAN gives a bulk modulus of 44.5 GPa and a shear modulus of 29.1 GPa."], "on_the_method": {"caveats": ["The DFT code strained the relaxed crystal in HSEsol. Its largest moment is 0.40 μB. Its stresses are corrected for a coarse k-mesh by runs of r²SCAN.", "With 1,176 k-points on the coarse mesh in place of 847, the bulk and shear moduli are 43.4 and 30.8 GPa, and single strains' stiffnesses move by up to 1%.", "r²SCAN has next to no gap there, so that correction is rough. HSE06 is poor for d metals. In a magnetic alloy or element, HSEsol has several states of the d orbitals, and one of lower symmetry may lie below this one. In our tests in HSE06 one did in four of eight such metals, by 0.04 to 0.21 eV per atom."]}}, "run_times": {"this_calculation": ["r²SCAN relaxation in a fixed cell for the elastic constants, 5 runs (2 atoms, 7,406 k-points, spin-polarised): from 18 s (1 step) to 2.2 min (4 steps) on 16 vCPUs, summing to 4.4 min.", "HSEsol relaxation in a fixed cell for the elastic constants, 5 runs (2 atoms, 847 k-points, spin-polarised, 1 step): 2.5 to 8.0 min each on 16 vCPUs (Intel Xeon), summing to 23 min.", "r²SCAN single point for the elastic constants, 14 runs (2 atoms, spin-polarised): from 18 s (847 k-points) to 96 s (1,176 k-points) on 4 vCPUs (Intel Xeon), summing to 13 min.", "r²SCAN single point for the elastic constants, 2 runs (2 atoms, 7,406 k-points, spin-polarised): 64 s each on 16 vCPUs (Intel Xeon).", "HSEsol single point for the elastic constants, 4 runs (2 atoms, 1,176 k-points, spin-polarised): 3.0 to 10 min each on 16 vCPUs, summing to 26 min.", "Together these used 16 vCPU-hours."]}}